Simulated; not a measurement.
{"formula": "Sb2Te2Se", "space_group": "R-3m", "property": "point defect", "of": {"defect": "F on Te's site"}, "method": {"name": "HSE06 supercell at one k-point, with the atoms held where r²SCAN+rVV10 left them after a search in PBEsol, and corrected for its size", "program": "VASP 6.6.1, with our DFT code for the band gap and the permittivities, and pydefect 0.10.1 for the correction", "known_error": "Twenty donors' levels were 0.13 eV from measured ones on average, but the eight deeper than 0.1 eV were 0.3 off and the worst 1.2."}, "notes": ["Charges from +1 to −1 were calculated, in a supercell of 50 atoms whose images lie 11.1 Å apart. There, at one mean-value k-point, away from Γ, VASP relaxed nine defect structures with PBEsol, and then, with r²SCAN+rVV10, the best at each charge that the defect held. A relaxation stops, often at its first step in the second functional, once it is predicted to gain under 4 meV more in the first or 8 meV in the second, and that gain is counted. One that runs out of steps may have up to 50 meV left. The size correction (after Kumagai and Oba) uses a static permittivity of 20 to 151 by axis, from our DFT code's perturbation theory with r²SCAN. That functional gives this crystal a direct gap of only 0.21 eV, so the permittivity is a rough one, from a coarse k-mesh that avoids the points of high symmetry.", "A DX centre isn't ruled out, since the search has missed that deep state of charge −1 in other such donors. Only the nearest neighbours are listed, so longer bonds may be left out.", "A shallow level's depth isn't the hybrid's own, since the model takes its mass and permittivity from the study in r²SCAN.", "The remaining notes are on the crystal's structure and ground state.", "The ground state's two gaps alone don't show whether spin–orbit coupling has inverted the bands.", "Without spin–orbit coupling, a narrow gap in r²SCAN+rVV10 of a compound of Sb, Te, Hg or Tl can be too wide as well as too narrow.", "With spin–orbit coupling a gap in r²SCAN+rVV10 is usually too narrow, unless the bands are inverted, so it needn't be nearer the real one than the gap without."], "caution": "The crystal's structure or ground state is in some doubt; see the notes after the results.", "values": {"host_band_gap_eV": 0.35, "stable_charges": [1, 0], "further_charges_may_be_stable": true, "transition_levels": [{"charges": "+1/0", "above_valence_band_eV": 0.35, "below_conduction_band_eV": 0.0, "kind": "shallow donor"}]}, "structure": {"cell": {"a": 4.199, "c": 30.499}, "sites": [["Sb", "6c", 0, 0, 0.3919], ["Te", "6c", 0, 0, 0.218], ["Se", "3a", 0, 0, 0]], "relaxed_in": "r²SCAN+rVV10", "starting_structure": "a measured one from the Crystallography Open Database"}, "ground_state": {"method": "r²SCAN+rVV10", "program": "our DFT code", "energy_above_hull_meV_per_atom": 0, "magnetic_order": "none"}, "notes_on_the_results": {"notes": ["VASP then ran HSE06 on two of the defect's structures and on the perfect cell, with the atoms held. Those are the states that were stable in r²SCAN or might become so, and the hybrid hasn't tested any other charge. The valence-band top is the perfect cell's highest level, moved by r²SCAN's step from its k-point to the true top, and the gap of 0.3 eV is HSE06's by our DFT code. These values leave out spin–orbit coupling, which narrows the ground state's gap by 0.11 eV.", "As the Fermi level rises through the gap, the defect's charge goes from +1 to 0. (+1/0) is shallow: no deeper state of its electron was found, and a hydrogen-like model with a calculated band mass of 0.14 free-electron masses binds it by under 0.01 eV. No negative state was found to be stable in the gap (though the crossing (+1/−1) lies only 0.10 eV inside the conduction band).", "Counting from the valence-band top, the study from r²SCAN+rVV10's energies, in the same gap, has (+1/−1) at 0.31 eV.", "At a charge of +1, it has 3 Sb at 2.05 to 3.05 Å, where Te had 3 Sb at 2.98 Å, and lies 1.0 Å off the site.", "The remaining notes are on the crystal's structure and ground state.", "Learned potentials relaxed some other structures of this formula and put them higher, and DFT didn't calculate them, so one may still be lower."]}, "run_times": {"this_property": ["Our DFT code, r²SCAN single point, 2 runs (5 atoms): 6 s (100 k-points) and 8 s (338 k-points) on 4 vCPUs (AMD EPYC).", "Our DFT code, r²SCAN single point with band energies, 4 runs (5 atoms): from 3 s (121 k-points, bands at 4 k-points) to 10 s (169 k-points, bands at 88 k-points) on 4 vCPUs (AMD EPYC), summing to 22 s.", "Our DFT code, HSE06 single point with band energies, 4 runs (5 atoms, 100 k-points): from 37 s (bands at 3 k-points) to 56 s (bands at 4 k-points) on 16 vCPUs (AMD EPYC), summing to 3.1 min.", "Our DFT code, r²SCAN DFPT permittivity and Born charges with their ground state (5 atoms, 64 k-points): 3.5 min on 4 vCPUs (AMD EPYC).", "Our DFT code, r²SCAN DFPT Γ-point phonons with their ground state (5 atoms, 64 k-points): 4.2 min on 4 vCPUs (AMD EPYC).", "pydefect, finite-size charge corrections, 10 runs: 2 to 3 s each on 4 vCPUs, summing to 28 s.", "Its runs, timed or not, include those on the perfect crystal, and the semilocal search for the defect's structures."]}}